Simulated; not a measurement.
{"formula": "PbO", "space_group": "Cmcm", "property": "effective masses", "method": {"name": "r²SCAN+rVV10 without spin–orbit coupling or phonons, as the bare bands' conductivity masses, averaged over each edge's carriers at 300 K", "program": "The DFT code and BoltzTraP2 26.3.1", "known_error": "In our tests against HSE06 with spin–orbit coupling, r²SCAN's mean masses were 8% off for the electrons of 12 semiconductors and 13% off for the holes of nine, which were mostly too light."}, "notes": ["The layers lie in the ac plane.", "A carrier's mass is the harmonic mean over directions.", "The distance to the next band is the least at one k-point, among the states within 0.1 eV of the edge.", "Spin–orbit coupling on its heavy atoms can change the masses markedly.", "Coordinates of k are in the reciprocal axes of the conventional cell.", "The remaining notes are on the crystal's structure and ground state.", "The gap in r²SCAN+rVV10 is typically 20 to 30% too narrow, by our tests.", "With spin–orbit coupling a gap in r²SCAN+rVV10 is usually too narrow, so it needn't be nearer the real one than the gap without."], "caution": "The crystal's structure or ground state is in some doubt; see the notes after the results.", "structure": {"cell": {"a": 3.471, "b": 12.591, "c": 3.497}, "sites": [["Pb", "4c", 0, 0.14, 0.25], ["O", "4c", 0, 0.3162, 0.25]], "relaxed_in": "r²SCAN+rVV10", "starting_structure": "a calculated one from the Open Quantum Materials Database"}, "values": {"electron_mass_mₑ": 0.42, "electron_masses_by_direction_mₑ": {"along a": 0.27, "along c": 0.44, "along b": 0.84}, "electron_mass_within_layers_mₑ": 0.34, "electron_density_of_states_mass_mₑ": 0.73, "effective_density_of_conduction_states_at_300_K_per_cm3": 1.5e+19, "conduction_bottom_at": "near k = (0.43, 0, 0)", "distance_to_the_next_conduction_band_eV": 1.29, "hole_mass_mₑ": 0.8, "hole_masses_by_direction_mₑ": {"along a": 0.56, "along c": 0.62, "along b": 2.8}, "hole_mass_within_layers_mₑ": 0.59, "hole_density_of_states_mass_mₑ": 1.5, "effective_density_of_valence_states_at_300_K_per_cm3": 4.4e+19, "valence_top_at": "near k = (0.44, 0.9, 0)", "distance_to_the_next_valence_band_eV": 1.08}, "ground_state": {"method": "r²SCAN+rVV10", "program": "dft", "energy_above_hull_meV_per_atom": 53, "magnetic_order": "none"}, "notes_on_the_results": {"notes": ["The remaining notes are on the crystal's structure and ground state.", "The crystal lies 53 meV per atom above another structure of this formula, a measured one (COD 9012701) in space group P4/nmm."]}, "run_times": {"this_property": ["r²SCAN+rVV10 single point with band energies, 6 runs (4 atoms, 160 k-points): from 6 s (bands at 1 k-point) to 10 s (bands at 320 k-points) on 4 vCPUs (AMD EPYC), summing to 50 s.", "BoltzTraP2, band interpolation and Boltzmann transport (4 atoms, 2 bands, 612 irreducible k-points): 9 s on 4 vCPUs (AMD EPYC).", "Together these used 3.9 vCPU-minutes."]}}